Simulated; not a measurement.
{"material": "amorphous Zr₀.₉Ba₀.₁O₁.₃₈N₀.₃₅ on GaN", "family": "amorphous insulators on GaN and silicon carbide", "design": {"channel": "GaN", "host": "Zr", "guest": "Ba", "share": 0.1, "nitrogen": 0.2}, "what": "one cell of amorphous Zr₀.₉Ba₀.₁O₁.₃₈N₀.₃₅", "formula": "Ba4Zr33N12O52", "method": "Quenched from the melt with the learned potential PET-MAD, which also gave the vibrations, and relaxed with its cell in r²SCAN (our DFT code). The gap with vibrations is from one snapshot, so its difference from the gap at rest is noisy. A gap is at Γ. It passes over one filled level for every 20 anions, and up to as many empty ones that are spread over fewer than ten atoms. The optical permittivity is from r²SCAN in VASP.", "check_against_measurements": {"summary": "Barriers for holes were compared with 18 photoemission values from three groups, mostly of simple oxides on GaN. A change of insulator within one group's values was 0.63 eV off, against 1.03 eV for predicting no change, but among the metal oxides alone it was hardly better than predicting no change. Barriers for electrons failed the same check (1.6 eV off, no better than no change), and oxynitrides, the interface's own dipole and the other properties are unchecked.", "properties": {"barrier for holes": {"bar": "missed, with an error in a change of 0.63 eV, where 0.5 was allowed and predicting no change gives 1.03", "least_change_taken_as_resolved": "0.65 eV"}}, "failed": {"barrier for electrons": "an error in a change of 1.63 eV, against a bar of 0.50 and 1.60 for predicting no change"}}, "known_limit": "Against 12 measured cases on GaN and SiC, ten of this method's conduction edges were within about 0.8 eV, as often high as low. MgO's was about 3 eV too low, and that of an oxide of Al and Ti 1.5 eV too high. So a change in the barrier for electrons between insulators was no better than predicting none.", "caveats": ["By our own rule, a cell is partly crystallised if its cations' strongest Bragg peak is over half a perfect crystal's. Glassy ones have 0.15 to 0.4 of it, and some lie between.", "The hybrid's gaps of these glasses can miss those of real films by about 2 eV either way. Silica's is 9.9 eV against a measured 8.9 (Afanas'ev and Stesmans, 2000), and MgO's barriers on GaN are 2.3 eV for holes and 0.1 for electrons, against a measured 1.2 and 2.8 (Supardan and colleagues, 2019)."], "quench_ps": 13.8, "partly_crystallised": false, "density_g_cm3": 4.989, "optical_permittivity_zz": 4.566, "gap_ev": {"r2scan": 3.547, "hse06": 4.421, "dielectric_dependent_pbe0": 4.918, "dielectric_dependent_pbe0_with_vibrations": 4.601}, "cations": {"Ba": {"anions_around": 5.25, "median_bond_angstrom": 2.788}, "Zr": {"anions_around": 6.091, "median_bond_angstrom": 2.135}}, "largest_force_left_ev_angstrom": 0.047, "structure_from_learned_potential": {"lattice_angstrom": [[11.513, 0.0, 0.0], [0.0, 11.513, 0.0], [0.0, 0.0, 11.513]], "sites_fractional": [["O", 0.6605, 0.4282, 0.6768], ["O", 0.8535, 0.9729, 0.5145], ["O", 0.1686, 0.6619, 0.5062], ["O", 0.7331, 0.2467, 0.8823], ["Zr", 0.5701, 0.9325, 0.1765], ["N", 0.09, 0.5329, 0.7521], ["O", 0.7035, 0.9126, 0.7881], ["O", 0.9808, 0.5788, 0.3963], ["N", 0.2773, 0.134, 0.0517], ["Ba", 0.7508, 0.7465, 0.9798], ["Zr", 0.693, 0.6068, 0.6254], ["O", 0.4171, 0.9413, 0.6819], ["O", 0.2107, 0.7716, 0.9348], ["Zr", 0.4803, 0.6092, 0.802], ["O", 0.4228, 0.6134, 0.3784], ["O", 0.7275, 0.7825, 0.5978], ["Zr", 0.7149, 0.8806, 0.4201], ["O", 0.45, 0.7804, 0.8438], ["O", 0.4055, 0.5907, 0.1647], ["O", 0.1741, 0.5215, 0.2947], ["Zr", 0.5367, 0.3882, 0.5086], ["Zr", 0.2345, 0.393, 0.6558], ["O", 0.318, 0.8211, 0.4785], ["Zr", 0.1963, 0.2575, 0.1666], ["O", 0.2756, 0.2352, 0.5949], ["Zr", 0.0007, 0.148, 0.6328], ["Zr", 0.1883, 0.1936, 0.8885], ["Zr", 0.2985, 0.9132, 0.8245], ["N", 0.6709, 0.5242, 0.4632], ["O", 0.2298, 0.7875, 0.7028], ["Zr", 0.2106, 0.6421, 0.8096], ["N", 0.33, 0.0986, 0.8136], ["O", 0.5555, 0.124, 0.7973], ["Zr", 0.4137, 0.1274, 0.662], ["Ba", 0.964, 0.0319, 0.2942], ["O", 0.4905, 0.3716, 0.339], ["Ba", 0.9368, 0.3602, 0.8568], ["Zr", 0.4384, 0.1053, 0.9628], ["Zr", 0.0254, 0.586, 0.5962], ["Zr", 0.2149, 0.1565, 0.4389], ["O", 0.5251, 0.4606, 0.8802], ["Zr", 0.0785, 0.787, 0.0526], ["N", 0.1871, 0.0936, 0.274], ["O", 0.4786, 0.275, 0.9643], ["Zr", 0.3559, 0.6435, 0.536], ["Zr", 0.3707, 0.7302, 0.0445], ["Zr", 0.2548, 0.987, 0.1524], ["Zr", 0.0992, 0.6806, 0.3155], ["N", 0.6591, 0.2708, 0.476], ["O", 0.8771, 0.267, 0.6509], ["O", 0.2304, 0.3134, 0.3484], ["O", 0.0009, 0.6889, 0.1717], ["N", 0.5424, 0.7716, 0.1019], ["O", 0.3787, 0.082, 0.4799], ["O", 0.2365, 0.7835, 0.1633], ["O", 0.8248, 0.9935, 0.0001], ["N", 0.5939, 0.0476, 0.0355], ["N", 0.5637, 0.8199, 0.3371], ["O", 0.083, 0.843, 0.3815], ["O", 0.6986, 0.5779, 0.2079], ["Zr", 0.8596, 0.8933, 0.6649], ["Zr", 0.5652, 0.8432, 0.6933], ["O", 0.1456, 0.9934, 0.8555], ["O", 0.0973, 0.2466, 0.7362], ["Zr", 0.7984, 0.5718, 0.3488], ["O", 0.0962, 0.4288, 0.5415], ["O", 0.8589, 0.5383, 0.6144], ["Zr", 0.1444, 0.8491, 0.5461], ["O", 0.9945, 0.7789, 0.6253], ["O", 0.2932, 0.3455, 0.8175], ["O", 0.5819, 0.9428, 0.5358], ["O", 0.3643, 0.9251, 0.0005], ["O", 0.4852, 0.2916, 0.6593], ["O", 0.1313, 0.0248, 0.5565], ["O", 0.1809, 0.3414, 0.0006], ["O", 0.8652, 0.3939, 0.3759], ["O", 0.3448, 0.4578, 0.5108], ["O", 0.4165, 0.9823, 0.2494], ["O", 0.0391, 0.2133, 0.4586], ["Zr", 0.7059, 0.0677, 0.898], ["Zr", 0.7899, 0.3626, 0.5369], ["O", 0.076, 0.9519, 0.0971], ["N", 0.3377, 0.5854, 0.9321], ["O", 0.7095, 0.9973, 0.2819], ["N", 0.5102, 0.6775, 0.6254], ["Zr", 0.3451, 0.4635, 0.3039], ["O", 0.3395, 0.3681, 0.1521], ["Zr", 0.5866, 0.3116, 0.8087], ["Zr", 0.3536, 0.4094, 0.9755], ["Zr", 0.5472, 0.6624, 0.2482], ["Ba", 0.6477, 0.2483, 0.2546], ["N", 0.9179, 0.0353, 0.7531], ["O", 0.6568, 0.6565, 0.7989], ["O", 0.8058, 0.7448, 0.3675], ["O", 0.3277, 0.5583, 0.7014], ["Zr", 0.4414, 0.9257, 0.4262], ["O", 0.9646, 0.8117, 0.9267], ["O", 0.0349, 0.305, 0.2168], ["Zr", 0.0497, 0.3903, 0.367], ["Zr", 0.9819, 0.0057, 0.9209], ["O", 0.0238, 0.1707, 0.9576]]}, "structure_after_r2scan": {"lattice_angstrom": [[11.78, -0.025, 0.026], [-0.025, 11.467, 0.32], [0.026, 0.32, 11.243]], "sites_fractional": [["O", 0.6615, 0.4324, 0.6754], ["O", 0.8534, 0.9742, 0.5079], ["O", 0.1669, 0.6624, 0.5075], ["O", 0.7309, 0.2452, 0.8791], ["Zr", 0.5626, 0.9279, 0.1808], ["N", 0.0861, 0.5315, 0.7581], ["O", 0.7066, 0.914, 0.7895], ["O", 0.9855, 0.5829, 0.3969], ["N", 0.2813, 0.1329, 0.0524], ["Ba", 0.7469, 0.7458, 0.9903], ["Zr", 0.6897, 0.6111, 0.6236], ["O", 0.4191, 0.9401, 0.6732], ["O", 0.212, 0.7625, 0.9376], ["Zr", 0.474, 0.6109, 0.803], ["O", 0.426, 0.6076, 0.3841], ["O", 0.7293, 0.7858, 0.6011], ["Zr", 0.7147, 0.8836, 0.4197], ["O", 0.4486, 0.7812, 0.8494], ["O", 0.4107, 0.5883, 0.1722], ["O", 0.1764, 0.5241, 0.2963], ["Zr", 0.5388, 0.3995, 0.5021], ["Zr", 0.2337, 0.388, 0.6526], ["O", 0.3128, 0.8221, 0.4746], ["Zr", 0.193, 0.2585, 0.1647], ["O", 0.2767, 0.23, 0.5941], ["Zr", 0.0039, 0.1557, 0.6312], ["Zr", 0.1911, 0.1842, 0.8882], ["Zr", 0.2973, 0.91, 0.8222], ["N", 0.6696, 0.5403, 0.4527], ["O", 0.2292, 0.7868, 0.7036], ["Zr", 0.2087, 0.6354, 0.8124], ["N", 0.333, 0.092, 0.8098], ["O", 0.5559, 0.124, 0.7932], ["Zr", 0.4185, 0.1308, 0.6557], ["Ba", 0.9627, 0.0336, 0.2889], ["O", 0.4891, 0.3741, 0.3353], ["Ba", 0.9446, 0.3552, 0.8678], ["Zr", 0.439, 0.0979, 0.9597], ["Zr", 0.0212, 0.5845, 0.5954], ["Zr", 0.2159, 0.1518, 0.4396], ["O", 0.5209, 0.4573, 0.8757], ["Zr", 0.0783, 0.784, 0.0496], ["N", 0.1832, 0.092, 0.2741], ["O", 0.4827, 0.2671, 0.9668], ["Zr", 0.3529, 0.645, 0.5353], ["Zr", 0.3704, 0.7236, 0.0505], ["Zr", 0.2516, 0.9827, 0.1586], ["Zr", 0.1105, 0.6865, 0.3142], ["N", 0.658, 0.2804, 0.4798], ["O", 0.8818, 0.2715, 0.6495], ["O", 0.2272, 0.3117, 0.3468], ["O", 0.0026, 0.684, 0.1738], ["N", 0.5392, 0.7694, 0.1074], ["O", 0.3829, 0.086, 0.4723], ["O", 0.2313, 0.7726, 0.1728], ["O", 0.8275, 0.9987, 0.0033], ["N", 0.5923, 0.0385, 0.0304], ["N", 0.565, 0.815, 0.347], ["O", 0.0844, 0.8481, 0.3765], ["O", 0.7113, 0.5978, 0.1976], ["Zr", 0.862, 0.8932, 0.6644], ["Zr", 0.569, 0.8442, 0.6997], ["O", 0.1467, 0.9907, 0.8577], ["O", 0.1, 0.2501, 0.735], ["Zr", 0.809, 0.5863, 0.3423], ["O", 0.0937, 0.428, 0.5442], ["O", 0.8537, 0.5449, 0.6112], ["Zr", 0.1411, 0.8484, 0.5449], ["O", 0.9935, 0.7779, 0.6247], ["O", 0.2978, 0.333, 0.8143], ["O", 0.5883, 0.9486, 0.5375], ["O", 0.3595, 0.9205, 0.0041], ["O", 0.4833, 0.2993, 0.6559], ["O", 0.131, 0.0237, 0.5589], ["O", 0.1787, 0.3374, 0.9931], ["O", 0.8673, 0.4026, 0.3773], ["O", 0.3397, 0.4552, 0.5106], ["O", 0.4127, 0.977, 0.2537], ["O", 0.0418, 0.2153, 0.4549], ["Zr", 0.7069, 0.0655, 0.8957], ["Zr", 0.7877, 0.3697, 0.539], ["O", 0.0784, 0.946, 0.0986], ["N", 0.3391, 0.5792, 0.9369], ["O", 0.6991, 0.0045, 0.2797], ["N", 0.5057, 0.6854, 0.6216], ["Zr", 0.3416, 0.4622, 0.304], ["O", 0.3348, 0.3677, 0.1501], ["Zr", 0.5856, 0.3108, 0.8066], ["Zr", 0.3552, 0.3985, 0.9703], ["Zr", 0.5537, 0.6573, 0.2599], ["Ba", 0.6375, 0.2385, 0.2602], ["N", 0.9202, 0.0345, 0.7486], ["O", 0.6464, 0.6644, 0.7988], ["O", 0.8136, 0.7578, 0.3627], ["O", 0.3237, 0.5566, 0.7023], ["Zr", 0.4434, 0.9247, 0.4398], ["O", 0.9606, 0.8128, 0.927], ["O", 0.0367, 0.3139, 0.2129], ["Zr", 0.0496, 0.394, 0.3659], ["Zr", 0.9809, 0.0037, 0.9196], ["O", 0.0283, 0.1642, 0.9619]]}, "run_times": ["r²SCAN and HSE06 on the channel's crystal in our DFT code (4 atoms): 11 s on 16 vCPUs (Intel Xeon).", "melt, quench and vibrations of the glass with PET-MAD, 6 runs (101 atoms): 837 to 1,061 s each on 4 vCPUs (Intel Xeon).", "r²SCAN relaxation of the glass in our DFT code, 6 runs (101 atoms): 214 to 710 s each on 16 vCPUs (Intel Xeon).", "levels of the glass in our DFT code, once with HSE06 and twice with dielectric-dependent PBE0, 6 runs (101 atoms): 365 to 1,141 s each on 16 vCPUs (Intel Xeon).", "melt and quench of the insulator on the channel with PET-MAD, 10 runs (285 atoms): 1,297 to 2,014 s each on 16 vCPUs (AMD EPYC).", "r²SCAN relaxation of the stack in our DFT code, 10 runs (375 atoms): 410 to 1,495 s each on 16 vCPUs (Intel Xeon)."]}